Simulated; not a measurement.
{"formula": "MgCd4Se5", "space_group": "I-4", "property": "electronic permittivity and Born charges", "method": {"name": "HSE06 perturbation theory, with the ions held, on the structure from r²SCAN+rVV10", "program": "dft", "known_error": "In our tests of HSE06 on 19 crystals without moments, the electronic permittivity was typically 2% from the measured one, and at worst 35% too low."}, "notes": ["Those differ slightly, which adds to the error of any difference between the runs, and can by itself fail a check.", "The indices and the reflectance, at normal incidence, hold well below the gap and above the vibrations, and the polarisability is by Clausius and Mossotti's relation. A single permittivity is a mean over directions, and the single index and the reflectance follow from the mean electronic permittivity. The principal indices are listed lowest first, and the birefringence is their spread.", "Tensors have x along a and y in the plane of a and b, and a Born tensor is that of the atom at its site's listed position, with a row for each direction of the field. An element's sites are numbered in the structure's order.", "The structure's stability wasn't tested in HSE06.", "The remaining notes are on the crystal's structure and ground state.", "The gap in r²SCAN+rVV10 is typically 20 to 30% too narrow, by our tests."], "caution": "Some of these results are doubtful; see the notes after them.", "structure": {"cell": {"a": 9.589, "c": 6.065}, "sites": [["Mg", "2a", 0, 0, 0], ["Cd", "8g", 0.1003, 0.2984, 0.5008], ["Se", "2c", 0, 0.5, 0.25], ["Se", "8g", 0.0973, 0.8044, 0.757]], "relaxed_in": "r²SCAN+rVV10", "starting_structure": "a calculated one, made by putting other elements into a structure from the Materials Project or the Crystallography Open Database and relaxing it with the learned potential PET-OMat"}, "values": {"electronic_permittivity": 5.6, "refractive_index": 2.37, "principal_refractive_indices": [2.365, 2.366, 2.366], "birefringence": 0.001, "reflectance_below_the_gap": 0.165, "electronic_polarisability_Å3_per_formula_unit": 40.3, "electronic_permittivity_tensor": [[5.6, 0, 0], [0, 5.6, 0], [0, 0, 5.59]], "born_charges_e": [{"site": "Mg", "mean": 1.92, "tensor": [[1.92, -0.01, 0], [0.01, 1.92, 0], [0, 0, 1.93]]}, {"site": "Cd", "mean": 2.19, "tensor": [[2.21, -0.04, -0.12], [-0.04, 2.18, -0.03], [0.16, 0, 2.19]]}, {"site": "Se1", "mean": -2.15, "tensor": [[-2.16, 0.01, 0], [-0.01, -2.16, 0], [0, 0, -2.14]]}, {"site": "Se2", "mean": -2.14, "tensor": [[-2.13, -0.02, -0.01], [-0.02, -2.14, 0.04], [0.01, 0.03, -2.14]]}]}, "ground_state": {"method": "r²SCAN+rVV10", "program": "dft", "energy_above_hull_meV_per_atom": 6, "magnetic_order": "none"}, "notes_on_the_results": {"notes": ["The field's k-mesh was a little too coarse. So HSE06's response is corrected by two thirds of the change that r²SCAN shows from that mesh to a converged one, since HSE06's electronic permittivity changed by about that share in our tests. Uncorrected, the mean electronic permittivity is 5.47.", "Where the gap without exact exchange is narrow or closed, as it is here, HSE06's electronic permittivity can be far off."]}, "run_times": {"this_property": ["HSE06 single point (10 atoms, 32 k-points): 32 s on 16 vCPUs (AMD EPYC).", "HSE06 DFPT permittivity and Born charges with their ground state (10 atoms, 32 k-points): 12 min on 32 vCPUs (AMD EPYC).", "r²SCAN DFPT permittivity and Born charges with their ground state (10 atoms, 32 k-points): 83 s on 16 vCPUs (AMD EPYC).", "r²SCAN DFPT permittivity and Born charges with their ground state (10 atoms, 96 k-points, 8×8×8 k-mesh for the density and further k-points of its own for the field's response): 1.8 min on 16 vCPUs (AMD EPYC).", "Together these used 7.5 vCPU-hours."]}}